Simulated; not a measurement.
{"formula": "In2Te5", "space_group": "Cc", "property": "piezoelectric response", "method": {"name": "r²SCAN+rVV10, from the Berry phases and stresses of strained cells, the Born charges and the vibrations at Γ, at 0 K, with the response to a field in r²SCAN", "program": "dft", "known_error": "In our tests of r²SCAN on three crystals like wurtzite, d₃₃ was 2 to 20% from the measured one, and a soft crystal's coefficients, or those whose electrons' and atoms' parts largely cancel, can be much further off."}, "notes": ["The coefficients are the independent ones of one domain, in Voigt's notation, with x along a and y in the plane of a and b. e is for a held strain, and d for a free crystal.", "The values leave out spin–orbit coupling.", "The remaining notes are on the crystal's structure and ground state.", "Without spin–orbit coupling, a narrow gap in r²SCAN+rVV10 of a compound of Sb, Te, Hg or Tl can be too wide as well as too narrow."], "caution": "Some of these results are doubtful; see the notes after them.", "values": {"largest_longitudinal_e_C_per_m2": 2.33, "largest_longitudinal_d_pC_per_N": 82.9, "largest_shear_d_pC_per_N": 142, "size_of_hydrostatic_d_pC_per_N": 24.7, "largest_longitudinal_g_mV_m_per_N": 110, "largest_thickness_coupling_k2_percent": 17.2, "largest_shear_thickness_coupling_k2_percent": 18.2, "largest_clamped_film_e31f_C_per_m2": 1.32, "largest_harvesting_figure_GPa": 5.8, "e_C_per_m2": {"e11": 2.1, "e12": 0.01, "e13": -0.16, "e15": -0.92, "e24": -0.06, "e26": -0.05, "e31": -0.04, "e32": -0.02, "e33": 0.03, "e35": -0.08}, "d_pC_per_N": {"d11": 59.3, "d12": -15.0, "d13": -19.6, "d15": -122, "d24": -7.0, "d26": -4.1, "d31": -0.5, "d32": -0.5, "d33": 1.8, "d35": -9.2}, "elastic_constants_GPa": {"C11": 48.7, "C12": 13.6, "C13": 11.2, "C22": 32.2, "C23": 9.1, "C33": 28.2, "C44": 8.3, "C55": 8.7, "C66": 12.1, "C15": 2.9, "C25": 1.1, "C35": 1.1, "C46": -0.2}}, "structure": {"cell": {"a": 4.338, "b": 16.612, "c": 13.643, "beta": 91.4}, "sites": [["In", "4a", 0, 0.0025, 0], ["In", "4a", 0.0141, 0.3848, 0.1695], ["Te", "4a", 0.0149, 0.0099, 0.7114], ["Te", "4a", 0.0264, 0.3064, 0.5896], ["Te", "4a", 0.4625, 0.3408, 0.4364], ["Te", "4a", 0.4863, 0.2699, 0.7405], ["Te", "4a", 0.4949, 0.1026, 0.4582]], "relaxed_in": "r²SCAN+rVV10", "starting_structure": "a calculated one from the Materials Project"}, "ground_state": {"method": "r²SCAN+rVV10", "program": "dft", "energy_above_hull_meV_per_atom": 0, "magnetic_order": "none"}, "notes_on_the_results": {"notes": ["The longitudinal e is largest in size along (x, y, z) = (−0.97, 0.00, 0.23), at −2.33 C/m². Of that, −0.12 comes from the electrons with the atoms held, and −2.21 from the atoms' shifts, to which the vibration at 53 cm⁻¹ (90% Te, by kinetic energy) gives −1.16.", "A plate's most nearly longitudinal thickness vibration has a coupling k² of up to 17.2%, with the plate's normal along (x, y, z) = (−0.84, 0.00, 0.54). Along it, the static permittivity with the cell held is 58.4, and the stiffness against stretching is 34 GPa. A shear thickness vibration's k² is up to 18.2%, with the normal along (x, y, z) = (0.94, 0.00, 0.35).", "In a film that its substrate holds in the plane, the transverse coefficient e₃₁,f, which is the charge on its faces for a stretch in the plane, is up to 1.32 C/m² in size, with the film's normal along (x, y, z) = (0.65, 0.00, 0.76). The harvesting figure e₃₁,f²/ε is up to 5.8 GPa, with the normal along (x, y, z) = (0.46, 0.00, 0.89), where the film's relative permittivity is 27.4.", "In size, the largest longitudinal d is 82.9 pC/N, along (x, y, z) = (−0.94, 0.00, 0.35). The largest voltage coefficient g of a plate with electrodes on its faces, which is d over the free crystal's permittivity, both along its normal, is 110 mV m/N, along (x, y, z) = (−0.82, 0.00, 0.57). The largest shear coefficient of any cut is 142 pC/N in size, with the field along (x, y, z) = (0.97, 0.00, 0.23), and the shear in a plane that contains the field. The hydrostatic coefficient, which is the polarisation that an equal pressure on all sides gives, is 24.7 pC/N in size.", "The lowest vibration at Γ, at 18 cm⁻¹, is too near zero to tell whether the crystal would distort."]}, "run_times": {"this_property": ["r²SCAN+rVV10 finite-difference Γ-point phonons with their ground state, 2 runs (14 atoms): 30 min (81 k-points) and 63 min (180 k-points) on 16 vCPUs (AMD EPYC).", "r²SCAN DFPT permittivity and Born charges with their ground state (14 atoms, 81 k-points, 864-point k-mesh for the field's response in a reduced basis): 17 min on 32 vCPUs (Intel Xeon).", "r²SCAN+rVV10 single point with Berry-phase polarisation, 9 runs (14 atoms, 192 k-points): 2.8 to 9.7 min each on 16 vCPUs, summing to 42 min.", "Together these used 45 vCPU-hours."]}}